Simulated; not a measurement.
{"formula": "GdSeCl", "space_group": "Pmmn", "property": "Bader charges", "method": {"name": "r²SCAN+rVV10, with Bader's analysis of the density", "program": "our DFT code", "known_error": "In our tests on over 100 crystals, our DFT code's and VASP's mean charges of an element differed by 0.01 e in the median, and by about 0.3 e at most, in perchlorates, where our DFT code's match a calculation with all the electrons."}, "notes": ["A Bader charge is not an oxidation state: in a salt it's usually smaller, and in an alloy it also counts how the atoms share the space.", "Our own script averages the atoms' charges, and gives any maximum of the density on a bond between two like atoms of a non-metal or metalloid to those atoms.", "The remaining notes are on the crystal's structure and ground state.", "The gap in r²SCAN+rVV10 is typically 20 to 30% too narrow, by our tests.", "r²SCAN+rVV10 can choose the wrong magnetic order, or give one to a crystal that really has none."], "caution": "The crystal's structure or ground state is in some doubt; see the notes after the results.", "structure": {"origin_choice": 2, "cell": {"a": 4.112, "b": 5.642, "c": 7.548}, "sites": [["Gd", "2a", 0.25, 0.25, 0.1623], ["Se", "2b", 0.25, 0.75, 0.1079], ["Cl", "2b", 0.25, 0.75, 0.607]], "relaxed_in": "r²SCAN+rVV10", "starting_structure": "a calculated one, made by putting other elements into a structure from the Materials Project or the Crystallography Open Database and relaxing it with the learned potential PET-OMat"}, "values": {"mean_charges_e": {"Gd": 1.96, "Se": -1.23, "Cl": -0.73}, "mean_basin_volumes_Å3": {"Gd": 17.2, "Se": 35.7, "Cl": 34.0}}, "ground_state": {"method": "r²SCAN+rVV10", "program": "our DFT code", "energy_above_hull_meV_per_atom": 40, "magnetic_order": "antiferromagnetic"}, "notes_on_the_results": {"notes": ["The remaining notes are on the crystal's structure and ground state.", "Another structure of this formula, one built by analogy with a form of LaSeCl, in space group Pnma, lies 19 meV per atom below the crystal."]}, "run_times": {"this_property": ["Our DFT code, r²SCAN+rVV10 single point with Bader charges (12 atoms, 128 k-points, spin-polarised): 2.4 min on 16 vCPUs (Intel Xeon)."]}}